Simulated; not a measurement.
{"formula": "Y6Fe2Ga", "space_group": "Immm", "property": "magnetic moments under pressure", "method": {"name": "r²SCAN, from cells of slightly less and more volume with the shape and atoms relaxed, at 0 K", "program": "dft", "known_error": "In our tests of r²SCAN on three strongly magnetic metals, the net moment's fall with pressure was within 12% of the measured one in two of them, but three times too small in YFe₂, and in 29 crystals whose d ln m/d ln V was 1 or more, another meta-GGA found no magnetic order in half, and typically differed by a factor of two in the rest."}, "notes": ["The remaining notes are on the crystal's structure and ground state.", "r²SCAN puts the magnetic metals Cr, Fe and Co too low in energy beside many of their compounds, so one that has been made can seem unstable, most of all where that element is among its competing phases.", "r²SCAN can give a metal moments that are too large, or that the real one lacks, and can choose the wrong order."], "structure": {"cell": {"a": 9.533, "b": 9.635, "c": 9.996}, "sites": [["Y", "8l", 0, 0.2993, 0.2362], ["Y", "8m", 0.2031, 0, 0.1819], ["Y", "8n", 0.2762, 0.3179, 0], ["Fe", "4g", 0, 0.12, 0], ["Fe", "4i", 0, 0, 0.3906], ["Ga", "2b", 0, 0.5, 0.5], ["Ga", "2d", 0.5, 0, 0.5]], "relaxed_in": "r²SCAN", "starting_structure": "a calculated one from the Alexandria database"}, "values": {"log_moment_slope_with_log_volume": 1.12, "hydrostatic_bulk_modulus_GPa": 54.2}, "ground_state": {"method": "r²SCAN", "program": "dft", "energy_above_hull_meV_per_atom": 67, "magnetic_order": "antiferromagnetic"}, "notes_on_the_results": {"notes": ["With 2% less and more volume (steps of 0.02 in ln V), and the shape and atoms relaxed, in the same magnetic order, the pressure changes by +1.12 and −1.04 GPa, which is a bulk modulus of 54.2 GPa. Each 1% of volume changes a by 0.29%, b by 0.35% and c by 0.36%.", "The integral of the spin density's size, which is 0.89 μB per atom, changes by −2.24% when squeezed and by +2.22% when stretched, so d ln m/d ln V is 1.12."]}, "run_times": {"this_property": ["r²SCAN relaxation in a fixed cell, 6 runs (36 atoms, 96 k-points, spin-polarised): from 63 s (1 step) to 2.5 min (2 steps) on 16 vCPUs (Intel Xeon), summing to 13 min."]}}